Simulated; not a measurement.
{"formula": "Ho6Mn23", "space_group": "Fm-3m", "property": "orbital make-up of the electronic states", "method": {"name": "r²SCAN, with Löwdin's projections of the states", "program": "our DFT code", "known_error": "In our tests on 61 crystals, our DFT code and VASP agreed within 0.05 eV on a centre and 1 point on a share nine times in ten, but another choice of orbitals often changes a share by 10 to 60% of itself, and typically moves a centre by 0.1 eV, or by 0.3 for an early metal's d and 0.7 for a metal's p."}, "notes": ["Our DFT code projects the states on free atoms' orbitals, made orthogonal by Löwdin's method, and our own script averages over energy, so counts and shares are approximate.", "A shell's centre is the mean energy of the middle 80% of its filled states, over all its element's atoms, and its marks are the means around their 10% and 90% points. Its count includes its share of the bonds, so a formally empty shell has one too.", "Energies are from the Fermi level, and states are counted down to −12 eV, or −17 for Ho 5d. A shell may have gaps between its marks, so its centre is a mean and needn't be a level. Weight in a distant band can pull a mark far out, and the centre too.", "Densities of states are of both spins, and are converged to about 5%, except beside narrow peaks and in dips. Those at the Fermi level are averaged over about 0.1 eV, so beside a steep edge they take in its tail.", "The rest of the states lies in shells that aren't named, such as most elements' outer s, or in no orbital, as between the atoms. Most metals' empty p shells aren't projected on, so their neighbours' counts and shares take in part of that weight.", "The d shell of Ho is wide enough to take in part of the neighbours' states, so its weight in the filled states and at the Fermi level can be too high.", "The remaining notes are on the crystal's structure and ground state.", "Ho is calculated as trivalent, with its 4f electrons held in the core, so their moment and levels are left out. Its PAW file is pslibrary's, regenerated with an added f projector that was set by agreement with VASP.", "r²SCAN can give a metal moments that are too large, or that the real one lacks, and can choose the wrong order.", "r²SCAN's large moments on Mn made several metals' volumes over 5% too large in our tests."], "caution": "The crystal's structure or ground state is in some doubt; see the notes after the results.", "values": {"filled_shells": {"Ho 5d": {"electrons_per_atom": 2.3, "centre_eV": -2.0, "lower_mark_eV": -4.4, "upper_mark_eV": -0.3}, "Mn 3d": {"electrons_per_atom": 5.6, "centre_eV": -3.06, "lower_mark_eV": -4.2, "upper_mark_eV": -1.0}}, "states_at_the_fermi_level_per_eV_per_atom": 0.43, "mean_states_per_eV_per_atom_in_ranges_from_the_fermi_level": {"−1.5 to 0 eV": 0.79, "−0.3 to 0 eV": 0.64, "0 to 0.3 eV": 0.64, "0 to 1.5 eV": 1.13}, "shares_at_the_fermi_level_percent": {"Mn 3d": 47, "Ho 5d": 25, "the rest": 28}, "states_at_the_fermi_level_per_eV_per_atom_of_its_element": {"Ho 5d": 0.52, "Mn 3d": 0.26}}, "structure": {"cell": {"a": 12.677}, "sites": [["Ho", "24e", 0.296, 0, 0], ["Mn", "4a", 0, 0, 0], ["Mn", "24d", 0, 0.25, 0.25], ["Mn", "32f", 0.1197, 0.1197, 0.1197], ["Mn", "32f", 0.3224, 0.3224, 0.3224]], "relaxed_in": "r²SCAN", "starting_structure": "a measured one from the Crystallography Open Database"}, "ground_state": {"method": "r²SCAN", "program": "our DFT code", "energy_above_hull_meV_per_atom": 0, "magnetic_order_without_4f_moments": "ferrimagnetic"}, "notes_on_the_results": {"notes": ["Within 1.5 eV of the Fermi level the density of states, per eV and atom and averaged over about 0.1 eV, is highest (2.00) at the upper end of that range. Within 1.5 eV of the Fermi level it is lowest (0.43) at the Fermi level.", "The remaining notes are on the crystal's structure and ground state.", "Its volume ends 8% larger than in the measured structure from which it began, which is beyond the usual error."]}, "run_times": {"this_property": ["Our DFT code, r²SCAN single point with density of states (29 atoms, 5×5×5 k-mesh, 9×9×9 k-mesh for the density of states, spin-polarised): 57 s on 16 vCPUs (AMD EPYC)."]}}